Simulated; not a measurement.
{"formula": "NbRhAs", "space_group": "Pnma", "property": "plasma frequency and Fermi velocity", "method": {"name": "r²SCAN", "program": "The DFT code and BoltzTraP2 26.3.1", "known_error": "In our tests on 28 metals, its plasma frequencies missed the measured ones by 13% in the median and were mostly too high, most of all in the magnets Fe and FeSn, at 1.7 and 2.6 times the measured."}, "notes": ["BoltzTraP2 interpolated the bands from 1288 irreducible k-points. The sums over the Fermi surface are at 300 K, without spin–orbit coupling. The plasma frequency is Drude's, unscreened. All electrons are taken to have one mean free path λ, which isn't calculated. Correlations that make electrons heavier are left out."], "values": {"plasma_frequency_eV": 2.78, "rms_fermi_velocity_1e5_m_per_s": 2.74, "resistivity_times_mean_free_path_1e-16_ohm_m2": 18.6, "lowest_plasma_frequency_eV": 2.66, "highest_plasma_frequency_eV": 2.96, "resistivity_times_mean_free_path_along_best_axis_1e-16_ohm_m2": 16.7, "resistivity_times_mean_free_path_along_worst_axis_1e-16_ohm_m2": 20.2}, "structure": {"cell": {"a": 6.464, "b": 3.883, "c": 7.367}, "sites": [["Nb", "4c", 0.0306, 0.25, 0.1671], ["Rh", "4c", 0.1493, 0.25, 0.5605], ["As", "4c", 0.2653, 0.25, 0.8731]], "relaxed_in": "r²SCAN", "starting_structure": "a calculated one, made by putting other elements into a structure from the Materials Project or the Crystallography Open Database and relaxing it with the learned potential PET-OMat"}, "ground_state": {"method": "r²SCAN", "program": "dft", "energy_above_hull_meV_per_atom": 19, "magnetic_order": "none"}, "notes_on_the_results": {"notes": ["The plasma frequency is 2.96 eV along b, 2.72 along a and 2.66 along c, with a root mean square of 2.78. On their own k-mesh, these sums have 0.61 states per eV and atom at the Fermi level.", "The resistivity times λ is 16.7 × 10⁻¹⁶ Ω m² along b, 19.3 along a and 20.2 along c, with a harmonic mean of 18.6."]}, "run_times": {"this_property": ["r²SCAN single point with band energies, 7 runs (12 atoms, 240 k-points): from 9 s (bands at 84 k-points) to 44 s (bands at 1,288 k-points) on 16 vCPUs (AMD EPYC), summing to 2.3 min.", "BoltzTraP2, band interpolation and Boltzmann transport, 4 runs (12 atoms, 6 bands): from 3 s (84 irreducible k-points) to 14 s (1,288 irreducible k-points) on 4 vCPUs (AMD EPYC), summing to 25 s.", "Together these used 38 vCPU-minutes."]}}